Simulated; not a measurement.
{"property": "core-level binding energies and their shifts (XPS)", "surface": "dried amorphous SiO₂, with strained, exposed Si and 1.4 free OH per nm²", "species": "SiH3(NMe2) ((dimethylamino)silane), after a reaction on the surface. It is split into C2H8NSi (bonded to the surface's O) and H (bonded to the surface's Si). Within the adsorbate 1 Si–H bond opened. Within the slab 1 Si–O bond opened.", "structure_from": "r²SCAN+rVV10 in our DFT code relaxed it, after a search with a learned potential. That search was for the whole adsorbate and met this product on the way, so other products may lie lower, and the barrier to it wasn't calculated.", "series": ["Core levels of the products of the adsorption of the dimethylaminosilanes on dried amorphous SiO₂, with strained, exposed Si and 1.4 free OH per nm², changing the number of amino groups", "Core levels of the products of the adsorption of the monoaminosilanes on dried amorphous SiO₂, with strained, exposed Si and 1.4 free OH per nm², changing the amino group", "Core levels of the products of the adsorption of SiH3(NMe2) on amorphous SiO₂, changing how the surface is ended"], "slab": "The slab was cut from a glass that the learned potential PET-MAD-S 1.6 quenched from the melt, and that r²SCAN+rVV10 relaxed to zero stress. Its lower part is held, and the cut bonds there are capped with H or OH. That potential chose which silanols to condense, and annealed the top, and r²SCAN+rVV10 then chose among several forms. Here its cell has 58 O, 30 Si, 17 H, 2 C and N in all, on 1.45 nm², which makes 0.69 of the added species per nm². This is one patch of 1.5 nm² of one glass, whose sites differ from each other and from other patches'. It has strained small rings, and hollows about 5 Å deep. Its two silanols are a vicinal pair, with no hydrogen bond. One top Si is strongly flattened, and may be unusually reactive. The clean face is metastable, as a rearranged form of a slab of 95 atoms lies about 2.4 eV lower in r²SCAN+rVV10.", "definition": "A binding energy is the energy that takes one electron out of that atom's core shell, with the other electrons relaxed and the nuclei held, as in the main line of an X-ray photoelectron spectrum (XPS). It counts from the clean face's vacuum level, with the substrate's own lines held where they are on the clean face, as spectra are aligned in practice. A measured spectrum counts from the sample's Fermi level, and so lies several eV lower, so it's the distances between the lines here, the substrate's included, that compare with one. A shift is this line less the other, so that a positive one is a higher binding energy. Its initial-state part is the change in the depth of the shell's Kohn–Sham level without a hole, and its final-state part is the rest, which is negative where the hole is better screened. Satellites, multiplets and vibrations are left out.", "method": "Plane-wave PAW DFT in VASP 6.6.1, in r²SCAN, HSE06 and PBEsol, all on that one structure, with a cutoff of 450 eV, real-space projectors, Gaussian smearing of 0.05 eV, the Γ point, and the Coulomb kernel cut off across the vacuum. The PAW files are O, Si_GW, H, C and N_GW. Each energy is the difference of two self-consistent total energies, with and without the hole (ΔSCF). The hole is spherical and has no spin, and the rest of the core is frozen. The runs have no spin. The electron leaves the slab. Our own classical correction turns the thin slab, with a hole in every cell, into a thick solid with one hole. It treats the hole as a charge in a layered dielectric (after Komsa and Pasquarello, Phys. Rev. Lett. 110, 095505, 2013), whose permittivity is the slab's own answer to a field in r²SCAN. With a hole the bands' fillings are held, with few or no empty bands, so VASP's warnings of too few bands and of their order are expected. The energy is minimised until a step gains under 3 meV, or for at most 16 steps (twice, if those still gain over 30), in PBEsol from the ground state's orbitals, and then in each other functional from the last one's. That aims at the state which grows out of the ground state, though where the hole pulls an empty level down, electrons can drift into it. Charges are Bader's, from critic2, and count the hole's own. They're only a rough guide to a shift, since a hole makes its atom's basin swell, and the border between two atoms of one element moves easily. So a species' gain of Bader electrons overstates what the hole draws from the slab, most of all where its atom is bonded to the surface. A bond here is a distance within about 0.4 Å of the sum of two covalent radii. For H that is 0.3 Å, so a line's fragment may be named without an H that bridges to the surface.", "scale": "The calculation gives only differences, so each functional is made to match one measured line of each element, which no shift depends on: Si 2p3/2 at 107.1 eV in SiH4 gas (our estimate from the 107.3 eV that Ozaki et al., 2016 give for Si 2p, which we take for the doublet's centre); N 1s at 405.52 eV in NH3 gas (as given by Jana and Herbert, 2023); C 1s at 290.84 eV in CH4 gas (as given by Wang and Chong, 2025); O 1s at 539.9 eV in H2O gas (as given by Ozaki et al., 2016).", "known_errors": "Our lab check was on OH, water and small molecules on oxides, half of them on TiO₂. r²SCAN missed 14 measured shifts between two lines of one element in one sample by 0.30 eV on average, or 11% of their mean size (HSE06 by 0.31 eV and PBEsol by 0.29 eV), and by 1.1 at most, and had the right sign in 14 of the 14 of 0.2 eV or more. It missed 4 distances between lines of unlike elements by 0.34 eV on average, or 0.16% (HSE06 by 0.26 eV and PBEsol by 0.53 eV), and by 0.5 at most. That met our own marks. It had no case like this one, with such a species on this sort of substrate, so these values' errors may be larger. On the molecules by which we chose the PAW files, r²SCAN's shifts differed on average from those of all-electron PySCF, whose whole core relaxes, by 0.18 eV for Si (7%; 6 molecules; 0.11 eV in the final-state part alone), 0.04 eV for N (1%; 8 molecules; 0.02 eV in the final-state part alone), 0.05 eV for C (1%; 10 molecules; 0.03 eV in the final-state part alone) and 0.03 eV for O (2%; 8 molecules; 0.05 eV in the final-state part alone). In tests on a few insulators and semiconductors, a line moved by 0.03 eV on average and 0.16 at most with the holes twice as far apart, at the same coverage (21 holes, in PBEsol); by 0.03 eV on average and 0.10 at most with a thicker slab (9 holes, in PBEsol); by 0.01 eV on average and 0.08 at most with a finer k-mesh (15 holes, in PBEsol); by 0.03 eV on average and 0.13 at most with a cutoff of 600 eV and exact projectors (9 holes, in r²SCAN). Between our thin slabs of one compound, the distance of the substrate's own lines from each other varies by up to about 0.4 eV (0.7 in SrTiO₃). No shift of a surface species from a free molecule was checked against measurements, and such a one also has the error of the face's vacuum level. The lines are for this coverage, and include the field of the species in the other cells. In three PBEsol tests outside metals, a quarter of the coverage moved a line by 0.14 to 0.37 eV, or 14 to 27% of the species' change to the vacuum level. A line also depends on its structure: bonds 0.02 Å shorter moved one molecule's Hf 4f by 0.22 eV.", "substrate": {"about": "Its own lines are of a hole on one atom near the clean slab's middle, which is only 5 Å under its outermost atoms, moved by their initial-state shifts to the mean of that element's atoms there.", "binding_energy_eV": {"Si 2p3/2": {"r²SCAN": 108.81, "HSE06": 108.85, "PBEsol": 108.57}, "O 1s": {"r²SCAN": 538.17, "HSE06": 538.16, "PBEsol": 538.18}}, "standard_deviation_of_those_atoms'_levels_in_r²SCAN_eV": {"Si": 0.18, "O": 0.16}, "electronic_permittivity_in_the_slab's_middle_in_r²SCAN": 2.3, "change_of_the_vacuum_level_from_the_clean_face's_in_r²SCAN_eV": -0.4}, "lines": [{"line": "Si 2p3/2", "atom": "Si1", "which_is": "Si in C2H8NSi, bonded to 2 H and N, and to O of the surface", "atoms_like_it_with_itself": 1, "bond_lengths_ang": {"H": [1.48, 1.5], "N": [1.71], "surface O": [1.62]}, "height_over_the_clean_face's_outermost_heavy_atom_ang": -0.2, "binding_energy_eV": {"r²SCAN": 107.3, "HSE06": 107.34, "PBEsol": 107.18}, "shifts": [{"from": "the substrate's own line", "eV": {"r²SCAN": -1.51, "HSE06": -1.51, "PBEsol": -1.39}, "initial-state_part_in_r²SCAN_eV": -1.33, "final-state_part_in_r²SCAN_eV": -0.18}, {"from": "free SiH3(NMe2)'s Si bonded to 3 H and N", "eV": {"r²SCAN": 0.59, "HSE06": 0.61, "PBEsol": 0.5}, "initial-state_part_in_r²SCAN_eV": 1.37, "final-state_part_in_r²SCAN_eV": -0.78}], "in_r²SCAN": {"bader_charge_without_and_with_the_hole_e": [2.9, 2.55], "species'_gain_of_bader_electrons_with_the_hole": 0.23, "correction_for_the_hole's_images_already_included_eV": 2.32}}, {"line": "N 1s", "atom": "N2", "which_is": "N in C2H8NSi, bonded to 2 C and Si", "atoms_like_it_with_itself": 1, "bond_lengths_ang": {"C": [1.45, 1.46], "Si": [1.71]}, "height_over_the_clean_face's_outermost_heavy_atom_ang": 0.8, "binding_energy_eV": {"r²SCAN": 404.31, "HSE06": 404.35, "PBEsol": 404.45}, "shifts": [{"from": "free SiH3(NMe2)'s N bonded to 2 C and Si", "eV": {"r²SCAN": -0.03, "HSE06": -0.02, "PBEsol": -0.06}, "initial-state_part_in_r²SCAN_eV": 0.82, "final-state_part_in_r²SCAN_eV": -0.85}], "in_r²SCAN": {"bader_charge_without_and_with_the_hole_e": [-1.57, -1.34], "species'_gain_of_bader_electrons_with_the_hole": 0.11, "correction_for_the_hole's_images_already_included_eV": 2.4}}, {"line": "C 1s", "atom": "C3", "which_is": "C in C2H8NSi, bonded to 3 H and N", "atoms_like_it_with_itself": 2, "bond_lengths_ang": {"H": [1.09, 1.1, 1.1], "N": [1.45]}, "height_over_the_clean_face's_outermost_heavy_atom_ang": 1.1, "binding_energy_eV": {"r²SCAN": 291.35, "HSE06": 291.38, "PBEsol": 291.31}, "shifts": [{"from": "free SiH3(NMe2)'s C bonded to 3 H and N", "eV": {"r²SCAN": -0.2, "HSE06": -0.18, "PBEsol": -0.23}, "initial-state_part_in_r²SCAN_eV": 0.56, "final-state_part_in_r²SCAN_eV": -0.76}], "in_r²SCAN": {"bader_charge_without_and_with_the_hole_e": [0.34, -0.73], "species'_gain_of_bader_electrons_with_the_hole": 0.09, "range_of_the_like_atoms'_initial-state_shifts_from_this_one_eV": [0.0, 0.1], "correction_for_the_hole's_images_already_included_eV": 2.44}}, {"line": "O 1s", "atom": "O4", "which_is": "surface O bonded to Si, and to Si of the species", "atoms_like_it_with_itself": 1, "bond_lengths_ang": {"Si": [1.6], "species Si": [1.62]}, "height_over_the_clean_face's_outermost_heavy_atom_ang": -0.9, "binding_energy_eV": {"r²SCAN": 537.9, "HSE06": 537.84, "PBEsol": 537.9}, "shifts": [{"from": "the substrate's own line", "eV": {"r²SCAN": -0.27, "HSE06": -0.32, "PBEsol": -0.27}, "initial-state_part_in_r²SCAN_eV": -0.2, "final-state_part_in_r²SCAN_eV": -0.07}], "in_r²SCAN": {"bader_charge_without_and_with_the_hole_e": [-1.63, -0.91], "correction_for_the_hole's_images_already_included_eV": 2.25}}, {"line": "Si 2p3/2", "atom": "Si5", "which_is": "surface Si bonded to H and 3 O", "atoms_like_it_with_itself": 1, "bond_lengths_ang": {"H": [1.47], "O": [1.62, 1.63, 1.64]}, "height_over_the_clean_face's_outermost_heavy_atom_ang": -1.4, "binding_energy_eV": {"r²SCAN": 108.43, "HSE06": 108.49, "PBEsol": 108.22}, "shifts": [{"from": "the substrate's own line", "eV": {"r²SCAN": -0.38, "HSE06": -0.36, "PBEsol": -0.35}, "initial-state_part_in_r²SCAN_eV": -0.34, "final-state_part_in_r²SCAN_eV": -0.04}], "in_r²SCAN": {"bader_charge_without_and_with_the_hole_e": [3.1, 3.07], "correction_for_the_hole's_images_already_included_eV": 2.19}}], "agreement_of_the_functionals": {"shifts_whose_sign_they_agree_on": 5, "shifts_whose_sign_they_disagree_on": 0, "other_shifts_within_0.1_eV_of_zero_in_one_or_more": 1, "their_mean_span": "0.07 eV, or 14% of the shifts' mean size"}, "clean_face's_top_atoms'_binding_energies_in_r²SCAN_eV": ["O bonded to H and Si, 0.3 Å deep: 538.64", "Si bonded to 4 O, 1.1 Å deep: 109.34", "O bonded to 2 Si, 1.6 Å deep: 537.91"], "structure": {"about": "In Å, with z along the outward normal. The atoms with lines are numbered, and the rest of the species and the slab's nearest atoms follow.", "cell_ang": [[12.048, 0.0, 0.0], [-0.184, 12.041, 0.0], [0.0, 0.0, 23.0]], "atoms": ["Si1 0.00 0.00 0.00", "N2 1.07 0.95 0.95", "C3 2.37 0.41 1.32", "O4 -1.03 0.99 -0.76", "Si5 1.97 2.98 -1.25", "H 0.81 -0.81 -0.94", "H -0.85 -0.94 0.80", "C 0.52 1.87 1.93", "H 1.20 2.73 2.05", "H 0.40 1.40 2.91", "H -0.44 2.25 1.60", "H 3.10 1.22 1.40", "H 2.34 -0.11 2.28", "H 2.71 -0.29 0.56", "H 2.73 3.13 0.00", "Si -2.25 1.89 -1.28", "O 0.45 3.49 -1.01", "O 2.56 4.05 -2.33", "O 2.19 1.47 -1.85", "H -0.87 -2.75 0.05", "O 3.87 -2.28 -0.45", "O -3.64 1.20 -0.78", "O -2.25 1.78 -2.94", "O -2.04 3.43 -0.71", "O -0.93 -3.71 -0.04", "Si 2.25 4.50 -3.85", "O -0.13 0.32 -3.59", "Si 3.21 0.73 -2.89", "O 4.08 -0.47 -2.24", "Si -0.84 4.48 -1.16", "Si 4.99 -1.48 -1.36", "O 0.85 -2.04 -3.92", "Si -1.02 1.60 -4.00", "O -0.16 2.95 -3.79", "O 4.19 1.87 -3.45", "O 1.63 -4.02 -0.69", "Si 0.97 -0.52 -4.45", "O 2.14 3.20 -4.82"]}, "run_times": ["the ground state of a slab in VASP, in PBEsol and then r²SCAN and then HSE06, with its answer to a field (108 atoms): 810 s on 16 vCPUs (AMD EPYC).", "a core hole of a slab in VASP, in PBEsol and then r²SCAN and then HSE06, 5 runs (108 atoms): 379 to 506 s each on 16 vCPUs (AMD EPYC, Intel Xeon)."]}